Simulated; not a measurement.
{"fragment": "SiH2F", "formula": "SiH2F", "face": "IrSi(011)", "about": "Part of a network of reactions for the thermal atomic layer deposition of IrSi on itself. The slab was cut from the crystal at rev-vdW-DF2's lattice (a = 5.556, b = 3.295, c = 6.265 Å), and is 7.4 Å thick, with its lowest 50% of atoms held and Si outermost. In rev-vdW-DF2 it had the lowest surface energy, by only 1 to 3%, of 38 endings of 9 low-index faces that aren't polar, each in its smallest cell, at chemical potentials midway between those of the film's equilibria with its two neighbouring solids. In rev-vdW-DF2's tests of this slab with Cl, CO and an adatom, a finer k-mesh than the energies' moved an energy of adsorption by up to 0.03 eV (1.6%), and more held layers by 0.07 eV (4.1%), where the percentages are of those energies' mean size.", "method": "Plane-wave PAW DFT. rev-vdW-DF2 made the structures and vibrations, from starts that learned potentials proposed, and r²SCAN+rVV10, optB88-vdW and RPBE are single points on those structures. optB88-vdW is close kin to rev-vdW-DF2, so their agreement shows little, and RPBE has no dispersion, so it binds large fragments too weakly. A star marks what is adsorbed. Each fragment is alone in its cell on a clean face, where a film that grows is crowded and rough. Energies are electronic, with no zero-point energy unless they say so. The slab is Ir48Si48, with its lowest 48 atoms held, in a cell of 1.57 nm² by 22.5 Å, with a dipole correction. Its k-mesh is 2×2 shifted for structures and 2×2 shifted for energies, which are extrapolated from a Gaussian smearing of 0.2 eV. Each energy had a search for lower electronic states. rev-vdW-DF2's also tested for a magnet, and the other methods have spin only where it found one. Free molecules and solids were relaxed in rev-vdW-DF2 too, in cells and meshes of their own, and each method has one cutoff for them and the slab. Atoms count as bonded within 1.22 times the sum of their covalent radii plus 0.1 Å, and hollows of different stacking aren't told apart. Wavenumbers are with the slab held still, so by the reduced mass the stretch of a bond to one of its atoms is too low, by up to about half where that atom is much the lighter.", "search": "The learned potential PET-MAD relaxed 40 starts, which were made by docking it at random sites. It then tried 16 changes to the lowest. Another learned potential relaxed 96 more starts. DFT relaxed 5 of the proposed structures.", "known_errors": ["Against 9 binding energies of H, O and small molecules on Ru, Rh and Ir, derived from measurements, the mean absolute error was 0.33 eV (29% of the mean size) in rev-vdW-DF2, 0.49 (43%) in r²SCAN+rVV10, 0.33 (29%) in optB88-vdW and 0.29 (25%) in RPBE. In rev-vdW-DF2, all of them were too strong. RPBE's error is mostly that of NH₃ and two alkanes, which it binds too weakly or not at all. In rev-vdW-DF2, 7 differences between them of over 0.2 eV (0.61 on average) were 25% off, and 100% had the right sign. So rev-vdW-DF2 missed our pass mark (0.2 eV and 25%, with differences under 50% off and 85% right in sign). Trends between faces are barely tested. No measured case had a halogen, a precursor or a large ligand, or was on Mo or a compound.", "A random 75 early fragments were searched again, about three times as hard and from another seed. In rev-vdW-DF2 that found a state over 0.1 eV lower (3% of a mean formation energy) in 6 of them, by at most 0.8 eV. The larger ones among them had had about 50 to 65 starts on PET-MAD, where later ones have 112."], "first_starts_that_became_something_else_on_PET-MAD": {"SiHF* + H*": 3, "F* + 2 H* + Si*": 2, "SiH2* + F*": 2, "SiF* + 2 H*": 1}, "formation_energy_eV": {"reaction": "HF(g) + SiH4(g) → SiH2F* + 1.5 H2(g)", "rev-vdW-DF2": -2.66, "r²SCAN+rVV10": -2.99, "optB88-vdW": -2.58, "RPBE": -2.01, "range": "0.98 eV, 38% of their mean size (0.41 eV without RPBE)", "signs": "agree"}, "in_rev-vdW-DF2": {"bonded": "Si to 2 Ir; H to 1 Ir", "bonds_to_the_slab_Å": {"Si2–Ir(s)": [2.33, 2.41], "H4–Ir(s)": [1.7]}, "own_bonds_Å": {"F1–Si2": 1.61, "Si2–H3": 1.5, "Si2–H4": 1.85}, "bader_charge_e": 0.54, "bader_charges_e": {"F1": -0.86, "Si2": 2.29, "H3": -0.64, "H4": -0.25}, "work_function_eV": {"clean": 4.95, "with_it": 4.99}, "d_band_centre_of_the_bonded_atoms_when_clean_eV": -2.11, "largest_move_of_a_slab_atom_Å": 0.38, "wavenumbers_cm-1": "55 123 202 253 341 456 571 757 810 836 1740 2107", "poses_and_their_eV_above_it_on_the_structures_mesh": [["Si to 2 Ir; H to 1 Ir", 0.0], ["Si to 1 Ir and 1 Si; H to 1 Si", 0.33], ["F to 1 Si; Si to 1 Ir and 1 Si", 0.41]], "structure_Å": "F1 0.00 0.00 2.45; Si2 -0.59 -1.12 1.44; H3 -0.83 -2.30 2.33; H4 -2.40 -0.72 1.41; Ir(s) 0.43 -1.40 -0.64; Ir(s) -2.15 -0.34 -0.22"}, "doubts": ["Some of these results are doubtful; see the notes after them."], "notes_on_the_results": {"doubts": ["In DFT 1 of its 5 starts didn't stay whole, and the lowest of those became SiH2* + F*, so this minimum may be a high and short-lived one, whose energy is no guide to how strongly the face binds it."]}, "run_times": ["a search for a fragment's poses with the learned potential PET-MAD (100 atoms): 135 s on 16 vCPUs (AMD EPYC).", "relaxations with a learned potential, and not DFT (100 atoms): 10 s on one shared H100.", "rev-vdW-DF2 relaxation of a slab, 6 runs (96 to 100 atoms): 55 to 177 s each on 16 vCPUs (AMD EPYC, Intel Xeon).", "rev-vdW-DF2 single point on a slab, with a search for lower electronic states, 3 runs (96 to 100 atoms): 24 to 547 s each on 16 vCPUs (AMD EPYC, Intel Xeon).", "r²SCAN+rVV10 single point on a slab, with a search for lower electronic states, 2 runs (96 to 100 atoms): 121 to 126 s each on 16 vCPUs (AMD EPYC).", "optB88-vdW single point on a slab, with a search for lower electronic states, 2 runs (96 to 100 atoms): 24 to 35 s each on 16 vCPUs (AMD EPYC).", "RPBE single point on a slab, with a search for lower electronic states, 2 runs (96 to 100 atoms): 22 s each on 16 vCPUs (AMD EPYC).", "rev-vdW-DF2 force constants of an adsorbate by finite differences in the DFT code (100 atoms): 637 s on 16 vCPUs (AMD EPYC)."]}